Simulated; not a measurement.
{"formula": "CsNb6I11", "space_group": "P6_322", "property": "electric field gradients and quadrupole couplings", "method": {"name": "r²SCAN+rVV10", "program": "dft", "known_error": "In our tests on 74 crystals, none a known magnet or with a U, 83 quadrupole couplings lay typically 10% from the measured ones, but small ones can be far off, and in four salts with nearly degenerate d orbitals Fe's Mössbauer splittings were mostly 1.6 to 3 times too large."}, "notes": ["The gradients are for atoms at rest. Vzz is the tensor's principal value of largest size. A coupling is the size of eQVzz/h, for the isotope's tabulated quadrupole moment Q (Stone, IAEA, INDC(NDS)-0833, 2021). A site's number counts its element's sites in the structure's order.", "Spin–orbit coupling is left out, which can move the gradients at and beside I. In our tests it moved some heavy elements' by next to nothing, and Bi's in Bi₂Se₃ by over half.", "The remaining notes are on the crystal's structure and ground state.", "Without a U, the gap in r²SCAN+rVV10 of a compound with moments on an open d shell can be several times too narrow.", "r²SCAN+rVV10 can choose the wrong magnetic order, or give one to a crystal that really has none."], "caution": "The crystal's structure or ground state is in some doubt; see the notes after the results.", "values": {"sites": {"Cs": {"Vzz_1e21_V_per_m2": 0.97, "asymmetry": 0.1, "isotope": "133Cs", "quadrupole_coupling_size_MHz": 0.081, "highest_NQR_line_MHz": 0.017}, "Nb": {"Vzz_1e21_V_per_m2": -9.77, "asymmetry": 0.4, "isotope": "93Nb", "quadrupole_coupling_size_MHz": 75.6, "highest_NQR_line_MHz": 12.4}, "I1": {"Vzz_1e21_V_per_m2": 23.7, "asymmetry": 0.11, "Vzz_axis": "along c", "isotope": "127I", "quadrupole_coupling_size_MHz": 394, "highest_NQR_line_MHz": 118}, "I2": {"Vzz_1e21_V_per_m2": -24.5, "asymmetry": 0.79, "isotope": "127I", "quadrupole_coupling_size_MHz": 407, "highest_NQR_line_MHz": 112}, "I3": {"Vzz_1e21_V_per_m2": 23.5, "asymmetry": 0.3, "isotope": "127I", "quadrupole_coupling_size_MHz": 391, "highest_NQR_line_MHz": 115}}}, "structure": {"cell": {"a": 11.031, "c": 11.993}, "sites": [["Cs", "2b", 0, 0, 0.25], ["Nb", "12i", 0.1912, 0.5187, 0.348], ["I", "4f", "1/3", "2/3", 0.5476], ["I", "6g", 0.715, 0, 0], ["I", "12i", 0.0221, 0.3651, 0.1589]], "relaxed_in": "r²SCAN+rVV10", "starting_structure": "a measured one from the Crystallography Open Database"}, "ground_state": {"method": "r²SCAN+rVV10", "program": "dft", "energy_above_hull_meV_per_atom": 0, "magnetic_order": "antiferromagnetic"}, "notes_on_the_results": {"notes": ["By Löwdin's projections, I1's p orbital along the axis of Vzz holds 1.61 electrons, and the two across it 1.76 each on average; I2's p orbital along the axis of Vzz holds 1.91 electrons, and the two across it 1.75 each on average; I3's p orbital along the axis of Vzz holds 1.62 electrons, and the two across it 1.77 each on average. These counts move charge from anions to cations, so they compare only between sites with like neighbours, and to about 0.03 electron. In our tests an imbalance of under 0.2 electron followed the gradient poorly.", "The gradients are those of the magnetic state, whose order, uneven filling of the orbitals or slight distortion can give a site a gradient or an asymmetry that the structure's symmetry forbids. Where it makes a site's atoms differ, the largest is given. Vzz runs from −24.5 to −22.9 at I2 and from −9.77 to −7.44 at Nb. An NQR line leaves out the hyperfine field of that order, which would split it.", "The remaining notes are on the crystal's structure and ground state.", "In its magnetic order, a distortion strains the crystal by up to 0.3% and shifts atoms by up to 0.04 Å, which is averaged out in the structure that is given."]}, "run_times": {"this_property": ["r²SCAN+rVV10 single point with electric field gradients (36 atoms, 36 k-points, spin-polarised): 5.5 min on 16 vCPUs (AMD EPYC).", "r²SCAN+rVV10 single point (36 atoms, 36 k-points, spin-polarised): 9.2 min on 16 vCPUs (Intel Xeon).", "Together these used 3.9 vCPU-hours."]}}